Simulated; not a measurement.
{"formula": "Rb3Re2NCl10", "space_group": "I4/mmm", "property": "relaxed structure and formation energy", "method": {"name": "r²SCAN+rVV10", "program": "dft"}, "notes": ["A learned potential took the relaxation's first steps, and DFT finished it. No distortion of lower symmetry was looked for, except any that an order of spins or orbitals brings, so the crystal may be unstable against one.", "The values with spin–orbit coupling rest on a further run, with no atom moved and the spins started along c. All the others leave it out.", "The hull is built from a list of measured and predicted phases of these elements, in the same method. Most of those were relaxed by a learned potential and then loosely by DFT, which in a few left the potential's cell as it was.", "In our tests the cohesive energies of 22 transition metals missed by 0.4 eV per atom on average, and a compound carries its elements' errors in proportion.", "A label such as Rb1 counts that element's sites, in the structure's order.", "The formation energy is relative to bcc Rb, hcp Re, N₂ molecules and Cl₂ molecules.", "Our list of phases has no other structure of this formula, so none was compared.", "Its gap is called direct or indirect in the zone of the magnetic cell, which is twice as large as the crystal's primitive cell and folds its bands.", "Without a U, the gap in r²SCAN+rVV10 of a compound with moments on an open d shell can be several times too narrow.", "With spin–orbit coupling a gap in r²SCAN+rVV10 is usually too narrow, so it needn't be nearer the real one than the gap without.", "The magnetic orders were compared without spin–orbit coupling, which is strong on Re, and can change which is lowest.", "r²SCAN+rVV10 can choose the wrong magnetic order, or give one to a crystal that really has none."], "caution": "Some of these results are doubtful; see the notes after them.", "structure": {"cell": {"a": 7.084, "c": 17.338}, "sites": [["Rb", "2a", 0, 0, 0], ["Rb", "4d", 0, 0.5, 0.25], ["Re", "4e", 0, 0, 0.3964], ["N", "2b", 0, 0, 0.5], ["Cl", "4e", 0, 0, 0.2545], ["Cl", "16m", 0.2345, 0.2345, 0.3877]], "relaxed_in": "r²SCAN+rVV10", "before_relaxation": {"source": "a calculated one, made by putting other elements into a structure from the Materials Project or the Crystallography Open Database and relaxing it with the learned potential PET-OMat", "space_group": "I4/mmm", "cell": {"a": 7.236, "c": 18.12}, "sites": [["Rb", "2a", 0, 0, 0], ["Rb", "4d", 0, 0.5, 0.25], ["Re", "4e", 0, 0, 0.3998], ["N", "2b", 0, 0, 0.5], ["Cl", "4e", 0, 0, 0.2615], ["Cl", "16m", 0.2308, 0.2308, 0.3904]]}}, "values": {"formation_energy_eV_per_atom": -1.484, "energy_above_hull_meV_per_atom": 10, "cohesive_energy_eV_per_atom": 3.76, "band_gap_eV": 1.17, "gap_is_direct": false, "least_direct_gap_eV": 1.21, "density_g_per_cm3": 3.81, "volume_Å3_per_atom": 27.19, "magnetic_order": "antiferromagnetic", "kind_of_order_is_decided_in_this_method": true, "net_moment_μB_per_formula_unit": 0.0, "formation_energy_with_spin_orbit_eV_per_atom": -1.476, "band_gap_with_spin_orbit_eV": 1.0, "dimensions_of_bonding": 3, "is_polar": false, "nearest_neighbours_Å": {"Re–N": 1.8, "Re–Cl": 2.35, "Rb–Cl": 3.3}, "neighbours": {"Rb1": "8 Cl at 3.30 Å [RbCl₈ cube]", "Rb2": "12 Cl (8 at 3.46 and 4 at 3.54 Å) [RbCl₁₂ cuboctahedron]", "Re": "1 N at 1.80 Å and 5 Cl (4 at 2.35 and 1 at 2.46 Å) [ReNCl₅ octahedron, uneven bonds, angles 86 to 94°]", "N": "2 Re at 1.80 Å (180° apart)", "Cl1": "1 Re at 2.46 Å and 4 Rb at 3.54 Å", "Cl2": "1 Re at 2.35 Å and 3 Rb (1 at 3.30 and 2 at 3.46 Å)"}, "shortest_distances_of_other_pairs_Å": {"Re–Re": 3.59}, "lowest_mixture_of_other_formulas": [{"formula": "Rb2ReCl6", "space_group": "Fm-3m", "share_of_atoms": 0.844, "formation_energy_eV_per_atom": -1.675, "structure_is_by_analogy": true}, {"formula": "ReCl3", "space_group": "R-3m", "share_of_atoms": 0.083, "formation_energy_eV_per_atom": -0.916, "structure_is_from": "the Materials Project"}, {"formula": "N2", "space_group": "P4_2/mnm", "share_of_atoms": 0.059, "formation_energy_eV_per_atom": -0.047, "structure_is_from": "the Materials Project"}, {"formula": "Re3N", "space_group": "P-6m2", "share_of_atoms": 0.014, "formation_energy_eV_per_atom": -0.141, "structure_is_from": "the Materials Project"}], "energy_above_that_mixture_meV_per_atom": 10}, "notes_on_the_results": {"notes": ["Through its 1 N and 5 Cl, Re shares a corner with 1 Re (Re–N–Re 180°). That count leaves out Rb.", "Its band edges weren't searched for again with spin–orbit coupling, so its gap with that may be too wide."], "on_the_method": {"known_error": "On compounds with a large volume per atom in our tests, it missed measured formation enthalpies by 0.06 eV per atom and volumes by 1.7% on average. Its competing phases and elements may have used any of our builds. Put on one zero, their energies agreed within 0.13 meV per atom in nine of ten, but about one magnetic run in fifty ended in another state."}}, "run_times": {"relaxation_and_ground_state": ["The learned potential PET-MAD, first guess at the structure, which DFT may not use (16 atoms): 14 s on 4 vCPUs (AMD EPYC).", "r²SCAN+rVV10 single point, 2 runs (16 atoms): 8 s (75 k-points, light settings) and 12 s (32 k-points, spin-polarised) on 4 vCPUs (AMD EPYC).", "r²SCAN+rVV10 single point, 14 runs (spin-polarised): from 6 s (16 atoms, 64 k-points, light settings) to 61 s (32 atoms, 64 k-points) on 16 vCPUs (Intel Xeon), summing to 4.8 min.", "r²SCAN+rVV10 relaxation, 2 runs (16 atoms, 75 k-points, spin-polarised): 15 s (5 steps) and 34 s (2 steps) on 16 vCPUs (Intel Xeon).", "r²SCAN+rVV10 single point with band energies, 3 runs (32 atoms, spin-polarised): from 29 s (8 k-points, bands at 11 k-points) to 65 s (64 k-points, bands at 36 k-points) on 16 vCPUs (Intel Xeon), summing to 2.4 min.", "r²SCAN+rVV10+SOC single point with band energies (32 atoms, 8 k-points, bands at 11 k-points): 70 s on 16 vCPUs (Intel Xeon).", "Together these used 2.5 vCPU-hours."]}}